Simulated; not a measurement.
{"formula": "MnFe14Al", "space_group": "Cmmm", "property": "relaxed structure and formation energy", "method": {"name": "r²SCAN", "program": "dft", "known_error": "On magnetic metals in our tests, it missed measured formation enthalpies by 0.08 eV per atom and volumes by 2% on average. Its competing phases and elements may have used any of our builds. Put on one zero, their energies agreed within 0.13 meV per atom in nine of ten, but about one magnetic run in fifty ended in another state."}, "notes": ["A learned potential took the relaxation's first steps, and DFT finished it. No distortion of lower symmetry was looked for, except any that an order of spins or orbitals brings, so the crystal may be unstable against one.", "The hull is built from a list of measured and predicted phases of these elements, in the same method. Most of those were relaxed by a learned potential and then loosely by DFT, which in a few left the potential's cell as it was.", "In our tests the cohesive energies of 22 transition metals missed by 0.4 eV per atom on average, and a compound carries its elements' errors in proportion.", "The states at the Fermi level are averaged over about 0.1 eV.", "A label such as Fe1 counts that element's sites, in the structure's order.", "The formation energy is relative to antiferromagnetic δ-Mn (lower in r²SCAN than its usual form), ferromagnetic bcc Fe and fcc Al.", "Our list of phases has no other structure of this formula, so none was compared.", "r²SCAN puts the magnetic metals Cr, Fe and Co too low in energy beside many of their compounds, so one that has been made can seem unstable, most of all where that element is among its competing phases. In our tests, the formation energies of CoSb, Co₂P, Zr₂Co, HfCo₂, FeGe, FeSi and Cr₃Si lay about 0.1 to 0.2 eV per atom above measured ones, but those of Pt's alloys with Cr or Fe (CrPt₃, FePt, FePt₃ and Fe₃Pt) lay about as far below.", "r²SCAN can give a metal moments that are too large, or that the real one lacks, and can choose the wrong order."], "values": {"formation_energy_eV_per_atom": -0.015, "energy_above_hull_meV_per_atom": 37, "cohesive_energy_eV_per_atom": 4.52, "band_gap_eV": 0.0, "states_at_fermi_level_per_eV_per_atom": 0.69, "unenhanced_sommerfeld_coefficient_mJ_per_K2_per_mol_of_atoms": 1.63, "density_g_per_cm3": 7.5, "volume_Å3_per_atom": 11.95, "magnetic_order": "ferromagnetic", "kind_of_order_is_decided_in_this_method": true, "net_moment_μB_per_formula_unit": 39.32, "dimensions_of_bonding": 3, "is_polar": false, "nearest_neighbours_Å": {"Fe–Fe": 2.43, "Fe–Al": 2.5, "Mn–Fe": 2.5}, "neighbours": {"Mn": "12 Fe (4 at 2.50, 4 at 2.54 and 4 at 2.86 Å) and 2 Al at 2.89 Å", "Fe1, Fe2 and Fe4": "14 Fe (8 at 2.43 to 2.51 and 6 at 2.83 to 2.89 Å)", "Fe3": "10 Fe (4 at 2.47, 2 at 2.89 and 4 at 2.92 Å), 2 Mn at 2.50 Å and 2 Al at 2.50 Å", "Fe5": "12 Fe (8 at 2.47 to 2.51 and 4 at 2.89 Å), 1 Al at 2.86 Å and 1 Mn at 2.86 Å", "Fe6": "12 Fe (6 at 2.43 to 2.50 and 6 at 2.83 to 2.92 Å), 1 Mn at 2.54 Å and 1 Al at 2.55 Å", "Al": "12 Fe (4 at 2.50, 4 at 2.55 and 4 at 2.86 Å) and 2 Mn at 2.89 Å"}, "lowest_mixture_of_other_formulas": [{"formula": "Fe", "share_of_atoms": 0.562}, {"formula": "Fe5Al", "space_group": "C2/m", "share_of_atoms": 0.375, "formation_energy_eV_per_atom": -0.138, "structure_is_by_analogy": true}, {"formula": "Mn", "share_of_atoms": 0.062}], "energy_above_that_mixture_meV_per_atom": 37}, "structure": {"cell": {"a": 5.786, "b": 8.149, "c": 8.108}, "sites": [["Mn", "2a", 0, 0, 0], ["Fe", "2c", 0.5, 0, 0.5], ["Fe", "2d", 0, 0, 0.5], ["Fe", "4e", 0.25, 0.25, 0], ["Fe", "4f", 0.25, 0.25, 0.5], ["Fe", "8n", 0, 0.25, 0.2468], ["Fe", "8o", 0.249, 0, 0.2581], ["Al", "2b", 0.5, 0, 0]], "relaxed_in": "r²SCAN", "before_relaxation": {"source": "a calculated one from the Alexandria database", "space_group": "Cmmm", "cell": {"a": 5.689, "b": 8.04, "c": 8.048}, "sites": [["Mn", "2a", 0, 0, 0], ["Fe", "2c", 0.5, 0, 0.5], ["Fe", "2d", 0, 0, 0.5], ["Fe", "4e", 0.25, 0.25, 0], ["Fe", "4f", 0.25, 0.25, 0.5], ["Fe", "8n", 0, 0.2527, 0.2481], ["Fe", "8o", 0.2452, 0, 0.2532], ["Al", "2b", 0.5, 0, 0]]}}, "notes_on_the_results": {"notes": ["The relaxed crystal is itself among the listed phases, one from Alexandria."]}, "run_times": {"relaxation_and_ground_state": ["The learned potential PET-OMat, first guess at the structure, which DFT may not use (16 atoms): 10 s on 4 vCPUs (Intel Xeon).", "r²SCAN single point, 12 runs (16 atoms, spin-polarised): from 22 s (180 k-points, light settings) to 2.4 min (1,152 k-points) on 4 vCPUs, summing to 9.8 min.", "r²SCAN single point, 15 runs (spin-polarised, light settings): from 8 s (16 atoms, 180 k-points) to 27 s (32 atoms, 90 k-points) on 16 vCPUs (AMD EPYC), summing to 3.8 min.", "r²SCAN relaxation, 3 runs (16 atoms, spin-polarised): from 22 s (240 k-points, 6 steps) to 78 s (1,024 k-points, 4 steps) on 16 vCPUs (AMD EPYC), summing to 2.3 min.", "r²SCAN relaxation (16 atoms, 240 k-points, spin-polarised, 8 steps): 2.0 min on 4 vCPUs (Intel Xeon 6975P-C).", "r²SCAN relaxation (16 atoms, 1,152 k-points, spin-polarised, 5 steps): 6 s on one H100 GPU.", "r²SCAN single point, with its SCF unconverged, 2 runs (16 atoms, 180 k-points, spin-polarised, light settings): 5.8 to 10 min each on 4 vCPUs.", "r²SCAN single point, 7 runs (16 atoms, 180 k-points, spin-polarised, light settings): 32 s to 11 min each on 16 vCPUs, summing to 29 min.", "r²SCAN single point (16 atoms, 180 k-points, spin-polarised, light settings): 96 s on 4 vCPUs (Intel Xeon 6975P-C).", "r²SCAN single point with band energies (16 atoms, 1,024 k-points, bands at 193 k-points, spin-polarised): 50 s on 16 vCPUs (AMD EPYC).", "Together these used 11 vCPU-hours and 6 s of an H100."]}}